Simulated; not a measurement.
{"formula": "Ba3GaSe4Cl", "space_group": "Pnma", "property": "band gap", "method": {"name": "HSE06, without phonons or spin–orbit coupling, but for the values that name the coupling", "program": "dft", "known_error": "In our tests on 150 semiconductors to which it gave 1 to 4 eV, HSE06 missed the measured gap by 0.3 eV on average, and was up to about 1 eV too narrow in ionic ones."}, "notes": ["In our tests on 16 gaps under 4 eV, HSE06 with the coupling was 0.2 eV narrower than measured on average, and it can be 1 eV narrower in an ionic crystal."], "structure": {"cell": {"a": 12.721, "b": 9.872, "c": 8.709}, "sites": [["Ba", "4c", 0.0081, 0.25, 0.0824], ["Ba", "8d", 0.1699, 0.0191, 0.5771], ["Ga", "4c", 0.3902, 0.25, 0.8126], ["Se", "4c", 0.2055, 0.25, 0.8622], ["Se", "4c", 0.4935, 0.25, 0.0409], ["Se", "8d", 0.0763, 0.5428, 0.1876], ["Cl", "4c", 0.2697, 0.25, 0.3387]], "relaxed_in": "r²SCAN+rVV10", "starting_structure": "a measured one from the Crystallography Open Database"}, "values": {"band_gap_eV": 3.7, "gap_type": "direct", "valence_top_at": "Γ", "conduction_bottom_at": "Γ", "least_direct_gap_eV": 3.7, "band_gap_with_spin_orbit_eV": 3.63}, "ground_state": {"method": "r²SCAN+rVV10", "program": "dft", "energy_above_hull_meV_per_atom": 0, "band_gap_eV": 3.2, "magnetic_order": "none"}, "notes_on_the_results": {"notes": ["The gap with spin–orbit coupling is HSE06's, less the 0.07 eV that the coupling takes from the gap in r²SCAN on this structure."]}, "run_times": {"this_property": ["HSE06 single point with band energies (36 atoms, 4 k-points, bands at 5 k-points): 45 s on 32 vCPUs (AMD EPYC).", "r²SCAN single point (36 atoms, 12 k-points): 32 s on 4 vCPUs (AMD EPYC).", "r²SCAN single point (36 atoms, 36 k-points): 22 s on 16 vCPUs (AMD EPYC).", "r²SCAN single point with band energies, 2 runs (36 atoms, 12 k-points): 15 s (bands at 4 k-points) and 52 s (bands at 47 k-points) on 16 vCPUs (AMD EPYC).", "r²SCAN+SOC single point with band energies (36 atoms, 12 k-points, with a search for the band edges over many further k-points): 89 s on 16 vCPUs (AMD EPYC).", "Together these used 74 vCPU-minutes.", "Of these, the runs added for a study of the band edges with spin–orbit coupling (methods run: r²SCAN, r²SCAN+SOC) used 50 vCPU-minutes.", "A calculation may also rest on runs that weren't added for it."]}}